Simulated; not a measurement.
{"material": "amorphous Mg₀.₉Al₀.₁O₁.₀₅ on monolayer MoS₂", "family": "amorphous insulators on monolayer channels", "design": {"channel": "MoS2", "host": "Mg", "guest": "Al", "share": 0.1, "nitrogen": 0}, "what": "one cell of amorphous Mg₀.₉Al₀.₁O₁.₀₅", "formula": "Al6Mg58O67", "method": "Quenched from the melt with the learned potential PET-MAD, which also gave the vibrations, and relaxed with its cell in r²SCAN (our DFT code). The gap with vibrations is from one snapshot, so its difference from the gap at rest is noisy. A gap is at Γ. It passes over one filled level for every 20 anions, and up to as many empty ones that are spread over fewer than ten atoms. The optical permittivity is from r²SCAN in VASP.", "check_against_measurements": {"summary": "This method failed its check, against 20 barriers for holes by photoemission on MoS₂ and WS₂ of one or more layers. A change of insulator was 1.31 eV off (root mean square), where 0.5 was allowed and predicting no change gives 1.28. The values were 1.0 eV off, and the worst, one each of TiO₂ and ZnO, 2.5 eV. Three changes of channel on silica were 0.95 eV off, against 0.57. Six conduction edges by internal photoemission were from 0.4 eV too low to 1.4 eV too high. These figures are from before hydrogen was tethered to the anions in the melt. The channel's gap, which the barrier for electrons subtracts, is unchecked, as are the density, the permittivity and the bonds.", "properties": {}}, "caveats": ["By our own rule, a cell is partly crystallised if its cations' strongest Bragg peak is over half a perfect crystal's. Glassy ones have 0.15 to 0.4 of it, and some lie between.", "The hybrid's gaps of these glasses can miss those of real films by about 2 eV either way. Silica's is 9.9 eV against a measured 8.9 (Afanas'ev and Stesmans, 2000)."], "quench_ps": 14.4, "partly_crystallised": false, "density_g_cm3": 2.885, "optical_permittivity_zz": 2.842, "gap_ev": {"r2scan": 3.384, "hse06": 4.352, "dielectric_dependent_pbe0": 6.05, "dielectric_dependent_pbe0_with_vibrations": 5.818}, "cations": {"Al": {"anions_around": 4.0, "median_bond_angstrom": 1.767}, "Mg": {"anions_around": 4.483, "median_bond_angstrom": 2.026}}, "largest_force_left_ev_angstrom": 0.016, "structure_from_learned_potential": {"lattice_angstrom": [[11.517, 0.0, 0.0], [0.0, 11.517, 0.0], [0.0, 0.0, 11.517]], "sites_fractional": [["O", 0.8022, 0.1014, 0.9795], ["O", 0.8785, 0.9317, 0.1902], ["Al", 0.8073, 0.1261, 0.8251], ["O", 0.7261, 0.3275, 0.024], ["O", 0.3721, 0.5353, 0.8781], ["Mg", 0.3574, 0.3899, 0.955], ["O", 0.0987, 0.44, 0.7764], ["Mg", 0.7871, 0.7222, 0.5529], ["O", 0.3881, 0.0804, 0.751], ["Mg", 0.9175, 0.9938, 0.4701], ["O", 0.9884, 0.1024, 0.3571], ["Mg", 0.1155, 0.0905, 0.2521], ["Mg", 0.4747, 0.4819, 0.7522], ["Mg", 0.6661, 0.8418, 0.3678], ["O", 0.435, 0.5908, 0.219], ["Al", 0.665, 0.093, 0.0563], ["O", 0.7377, 0.574, 0.4822], ["Mg", 0.0863, 0.6725, 0.0769], ["Mg", 0.1276, 0.3664, 0.3523], ["O", 0.8951, 0.3067, 0.1849], ["Mg", 0.566, 0.341, 0.4577], ["Al", 0.7732, 0.265, 0.506], ["Mg", 0.6091, 0.2939, 0.911], ["Mg", 0.098, 0.1525, 0.4878], ["O", 0.3589, 0.0108, 0.0726], ["O", 0.8626, 0.5383, 0.8352], ["Mg", 0.5943, 0.0671, 0.3165], ["O", 0.5344, 0.16, 0.9983], ["O", 0.0639, 0.3299, 0.5066], ["Mg", 0.6082, 0.8032, 0.7027], ["Mg", 0.9734, 0.9514, 0.0508], ["O", 0.2246, 0.5158, 0.3667], ["O", 0.5145, 0.9189, 0.3488], ["O", 0.8745, 0.8306, 0.968], ["O", 0.6938, 0.1444, 0.1992], ["O", 0.4197, 0.6423, 0.4864], ["Mg", 0.2746, 0.1421, 0.6515], ["O", 0.2557, 0.2426, 0.9563], ["Mg", 0.902, 0.7942, 0.2872], ["Mg", 0.9625, 0.2526, 0.6465], ["Mg", 0.1318, 0.799, 0.8627], ["Mg", 0.4059, 0.1813, 0.1189], ["O", 0.3404, 0.8813, 0.5843], ["Mg", 0.8859, 0.4888, 0.494], ["Mg", 0.2262, 0.567, 0.7999], ["Mg", 0.6917, 0.5993, 0.8148], ["Mg", 0.7501, 0.4878, 0.0466], ["O", 0.74, 0.0054, 0.3987], ["O", 0.5436, 0.6445, 0.7322], ["O", 0.214, 0.9711, 0.3105], ["O", 0.213, 0.233, 0.2715], ["O", 0.1227, 0.8489, 0.0449], ["O", 0.321, 0.7885, 0.2278], ["Mg", 0.0075, 0.4768, 0.921], ["Mg", 0.3001, 0.7046, 0.5996], ["Mg", 0.4818, 0.9048, 0.0042], ["O", 0.2379, 0.6036, 0.0869], ["Mg", 0.3915, 0.171, 0.8865], ["O", 0.6575, 0.4857, 0.1968], ["O", 0.6607, 0.1608, 0.7874], ["Mg", 0.3593, 0.4798, 0.4979], ["O", 0.4559, 0.3151, 0.8245], ["Mg", 0.1158, 0.2749, 0.8416], ["O", 0.388, 0.3611, 0.1205], ["Mg", 0.9738, 0.6318, 0.7398], ["Mg", 0.5762, 0.2919, 0.6911], ["Mg", 0.4314, 0.6996, 0.8602], ["O", 0.4654, 0.7354, 0.0312], ["Mg", 0.8093, 0.3953, 0.7641], ["Mg", 0.0389, 0.7893, 0.558], ["O", 0.1085, 0.4128, 0.1873], ["O", 0.2761, 0.7378, 0.7804], ["Al", 0.3577, 0.6851, 0.1233], ["O", 0.5971, 0.9592, 0.6328], ["O", 0.6288, 0.9461, 0.0706], ["O", 0.837, 0.3677, 0.5996], ["O", 0.7003, 0.6383, 0.9899], ["O", 0.0003, 0.5947, 0.5702], ["O", 0.0807, 0.0903, 0.0867], ["O", 0.8581, 0.1445, 0.5512], ["O", 0.8825, 0.0135, 0.7585], ["Mg", 0.8829, 0.2537, 0.0178], ["O", 0.4213, 0.3537, 0.373], ["Mg", 0.5726, 0.6059, 0.5498], ["Mg", 0.2192, 0.9174, 0.4707], ["Mg", 0.265, 0.4751, 0.1934], ["Mg", 0.081, 0.6223, 0.3803], ["O", 0.6485, 0.4245, 0.7941], ["O", 0.2674, 0.5317, 0.6334], ["O", 0.112, 0.1745, 0.6954], ["O", 0.8971, 0.8165, 0.4591], ["O", 0.0584, 0.6437, 0.9053], ["Al", 0.3396, 0.2171, 0.3597], ["Mg", 0.4927, 0.8842, 0.5143], ["O", 0.4385, 0.1321, 0.2802], ["Mg", 0.2037, 0.0017, 0.0008], ["O", 0.6265, 0.7712, 0.5203], ["O", 0.9305, 0.5152, 0.3279], ["Mg", 0.8434, 0.081, 0.2667], ["O", 0.491, 0.8758, 0.8335], ["O", 0.0463, 0.7198, 0.2415], ["O", 0.0764, 0.9759, 0.5496], ["Mg", 0.1619, 0.8403, 0.2168], ["Mg", 0.7589, 0.8465, 0.0952], ["O", 0.0291, 0.3228, 0.9775], ["O", 0.1795, 0.7454, 0.4647], ["Mg", 0.5934, 0.6511, 0.1286], ["O", 0.7691, 0.738, 0.7264], ["O", 0.7302, 0.7341, 0.2412], ["Mg", 0.1175, 0.4617, 0.6074], ["O", 0.0147, 0.8021, 0.7275], ["Mg", 0.4936, 0.4351, 0.2282], ["Mg", 0.8668, 0.8546, 0.7993], ["Mg", 0.0557, 0.0029, 0.7207], ["Mg", 0.872, 0.6631, 0.9613], ["Mg", 0.7548, 0.5689, 0.3141], ["Mg", 0.7294, 0.3128, 0.2087], ["O", 0.1808, 0.964, 0.8343], ["Mg", 0.3277, 0.672, 0.3546], ["Mg", 0.3766, 0.9565, 0.2484], ["Mg", 0.5467, 0.0301, 0.77], ["O", 0.51, 0.4302, 0.5882], ["O", 0.8892, 0.2532, 0.8058], ["Mg", 0.1363, 0.2634, 0.0911], ["Al", 0.9612, 0.4435, 0.1913], ["O", 0.2762, 0.1641, 0.4885], ["O", 0.7209, 0.3319, 0.3797], ["O", 0.9193, 0.5389, 0.0757], ["Mg", 0.7053, 0.0584, 0.5644], ["O", 0.6308, 0.2133, 0.548], ["Mg", 0.3301, 0.9097, 0.7548]]}, "structure_after_r2scan": {"lattice_angstrom": [[11.468, -0.069, 0.019], [-0.069, 11.547, -0.075], [0.019, -0.075, 11.49]], "sites_fractional": [["O", 0.7995, 0.1018, 0.9777], ["O", 0.8789, 0.9315, 0.1909], ["Al", 0.8076, 0.1261, 0.8238], ["O", 0.7257, 0.3281, 0.0232], ["O", 0.3702, 0.5344, 0.8777], ["Mg", 0.3546, 0.3892, 0.9536], ["O", 0.0961, 0.4357, 0.7735], ["Mg", 0.7858, 0.7225, 0.5517], ["O", 0.3884, 0.0794, 0.7503], ["Mg", 0.918, 0.9952, 0.4702], ["O", 0.9911, 0.1029, 0.3584], ["Mg", 0.1182, 0.0896, 0.2528], ["Mg", 0.4743, 0.481, 0.7528], ["Mg", 0.6672, 0.8441, 0.3688], ["O", 0.4353, 0.5899, 0.2172], ["Al", 0.664, 0.0933, 0.0569], ["O", 0.7348, 0.5737, 0.4815], ["Mg", 0.0864, 0.6708, 0.0762], ["Mg", 0.1281, 0.3632, 0.352], ["O", 0.8957, 0.3064, 0.1841], ["Mg", 0.5707, 0.3454, 0.4569], ["Al", 0.7756, 0.2638, 0.5063], ["Mg", 0.608, 0.2929, 0.9103], ["Mg", 0.1004, 0.1528, 0.491], ["O", 0.3578, 0.0102, 0.074], ["O", 0.8613, 0.5379, 0.8347], ["Mg", 0.5956, 0.069, 0.3188], ["O", 0.5338, 0.1585, 0.9977], ["O", 0.0644, 0.3291, 0.5064], ["Mg", 0.6085, 0.8033, 0.7035], ["Mg", 0.9749, 0.9489, 0.0522], ["O", 0.2247, 0.5143, 0.3677], ["O", 0.5152, 0.9209, 0.3506], ["O", 0.8749, 0.8296, 0.9675], ["O", 0.6946, 0.1449, 0.1999], ["O", 0.4196, 0.6419, 0.4864], ["Mg", 0.2778, 0.1482, 0.6533], ["O", 0.2528, 0.2409, 0.9544], ["Mg", 0.9023, 0.7945, 0.2858], ["Mg", 0.9645, 0.2562, 0.6468], ["Mg", 0.1311, 0.7989, 0.8619], ["Mg", 0.4054, 0.1804, 0.1202], ["O", 0.3405, 0.8797, 0.5844], ["Mg", 0.8815, 0.4875, 0.4919], ["Mg", 0.2238, 0.5672, 0.8008], ["Mg", 0.6911, 0.5985, 0.8153], ["Mg", 0.7498, 0.4881, 0.0466], ["O", 0.7415, 0.0071, 0.3993], ["O", 0.5434, 0.6444, 0.7336], ["O", 0.2154, 0.971, 0.3118], ["O", 0.2164, 0.2321, 0.2709], ["O", 0.123, 0.848, 0.0452], ["O", 0.3222, 0.7871, 0.2289], ["Mg", 0.0066, 0.4762, 0.9179], ["Mg", 0.2988, 0.7038, 0.5995], ["Mg", 0.4805, 0.9046, 0.0051], ["O", 0.2368, 0.6017, 0.0871], ["Mg", 0.3899, 0.1699, 0.8872], ["O", 0.6582, 0.4856, 0.1975], ["O", 0.6615, 0.1623, 0.785], ["Mg", 0.359, 0.4803, 0.4977], ["O", 0.4533, 0.3131, 0.8235], ["Mg", 0.1126, 0.2733, 0.8419], ["O", 0.3882, 0.3597, 0.1181], ["Mg", 0.9698, 0.633, 0.7374], ["Mg", 0.5731, 0.2911, 0.6896], ["Mg", 0.4301, 0.6994, 0.8602], ["O", 0.4655, 0.7354, 0.0311], ["Mg", 0.8073, 0.393, 0.7658], ["Mg", 0.0378, 0.7906, 0.5571], ["O", 0.1093, 0.4109, 0.189], ["O", 0.2763, 0.7381, 0.7807], ["Al", 0.358, 0.6834, 0.1233], ["O", 0.5989, 0.9588, 0.6348], ["O", 0.6276, 0.9467, 0.073], ["O", 0.8374, 0.3686, 0.601], ["O", 0.7001, 0.6377, 0.9915], ["O", 0.9986, 0.5946, 0.568], ["O", 0.08, 0.0896, 0.0873], ["O", 0.8596, 0.1454, 0.5535], ["O", 0.8821, 0.0126, 0.758], ["Mg", 0.8822, 0.2543, 0.0165], ["O", 0.4253, 0.3556, 0.3709], ["Mg", 0.5711, 0.6069, 0.5511], ["Mg", 0.22, 0.9154, 0.4709], ["Mg", 0.2656, 0.4753, 0.1936], ["Mg", 0.0794, 0.6207, 0.3797], ["O", 0.6464, 0.4245, 0.7945], ["O", 0.2658, 0.5328, 0.6333], ["O", 0.1126, 0.1738, 0.6939], ["O", 0.8959, 0.817, 0.4581], ["O", 0.0601, 0.6425, 0.902], ["Al", 0.3427, 0.2193, 0.3598], ["Mg", 0.4935, 0.8841, 0.5154], ["O", 0.4405, 0.1325, 0.2805], ["Mg", 0.2032, 0.002, 0.001], ["O", 0.6261, 0.7715, 0.5206], ["O", 0.9292, 0.5166, 0.3264], ["Mg", 0.8457, 0.0825, 0.2668], ["O", 0.4907, 0.8761, 0.8341], ["O", 0.0465, 0.7198, 0.2417], ["O", 0.0773, 0.9748, 0.5492], ["Mg", 0.1639, 0.8396, 0.2166], ["Mg", 0.7577, 0.8479, 0.0948], ["O", 0.0295, 0.3256, 0.9792], ["O", 0.1789, 0.7442, 0.4641], ["Mg", 0.5935, 0.6517, 0.1305], ["O", 0.77, 0.7359, 0.7261], ["O", 0.7294, 0.7346, 0.2414], ["Mg", 0.1156, 0.4629, 0.6054], ["O", 0.0143, 0.8018, 0.7269], ["Mg", 0.4937, 0.435, 0.2265], ["Mg", 0.8666, 0.855, 0.7995], ["Mg", 0.0562, 0.0032, 0.7203], ["Mg", 0.8725, 0.6626, 0.9615], ["Mg", 0.7549, 0.5708, 0.3135], ["Mg", 0.7306, 0.3131, 0.2094], ["O", 0.1797, 0.9639, 0.8347], ["Mg", 0.3264, 0.6717, 0.3559], ["Mg", 0.3782, 0.9569, 0.2495], ["Mg", 0.5466, 0.0304, 0.7715], ["O", 0.5083, 0.4304, 0.5884], ["O", 0.8908, 0.2534, 0.807], ["Mg", 0.1352, 0.2626, 0.0909], ["Al", 0.9625, 0.4432, 0.1902], ["O", 0.2796, 0.1715, 0.4906], ["O", 0.7269, 0.3327, 0.3809], ["O", 0.9213, 0.5393, 0.0755], ["Mg", 0.7049, 0.0603, 0.5659], ["O", 0.6304, 0.2141, 0.5456], ["Mg", 0.3295, 0.9102, 0.7545]]}, "run_times": ["r²SCAN and HSE06 on the channel in our DFT code, 2 runs (3 to 12 atoms): 8 to 30 s each on 16 vCPUs (AMD EPYC, Intel Xeon).", "melt, quench and vibrations of the glass with PET-MAD, 6 runs (131 atoms): 1,140 to 2,102 s each on 4 vCPUs (AMD EPYC, Intel Xeon).", "r²SCAN relaxation of the glass in our DFT code, 6 runs (131 atoms): 103 to 447 s each on 16 vCPUs (AMD EPYC, Intel Xeon).", "levels of the glass in our DFT code, once with HSE06 and twice with dielectric-dependent PBE0, 6 runs (131 atoms): 285 to 595 s each on 16 vCPUs (AMD EPYC).", "melt and quench of the film with PET-MAD, 16 runs (166 atoms): 1,147 to 3,192 s each on 4 vCPUs (AMD EPYC, Intel Xeon).", "relaxation of the sheet on the film with PET-MAD and D3, 16 runs (202 atoms): 374 to 704 s each on 4 vCPUs (AMD EPYC, Intel Xeon).", "r²SCAN+rVV10 relaxation of the stack in our DFT code, 16 runs (202 atoms): 73 to 170 s each on 16 vCPUs (AMD EPYC, Intel Xeon)."]}